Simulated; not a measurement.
{"formula": "Rb2SeCl6", "space_group": "Fm-3m", "property": "Seebeck coefficient against doping and temperature", "of": {"carriers": "holes"}, "method": {"name": "Boltzmann equation at a constant relaxation time, on r²SCAN's bands with spin–orbit coupling and without rVV10", "program": "The DFT code and BoltzTraP2 26.3.1", "known_error": "In our only tests with gaps over 1 eV in r²SCAN, on three oxides and TiCoSb, whose gaps reach 2.2 eV, it fell short of all 14 measured coefficients, typically by a third."}, "notes": ["BoltzTraP2 interpolated the bands from 65 k-points that symmetry leaves distinct, and misses further points near the edges by about 1 meV.", "Each mass is that of one parabolic band with as many holes and the same conductivity or Seebeck coefficient.", "While one sign of carrier conducts, the coefficient depends on how the relaxation time changes with energy, and not on its length. The second set of values has scattering in proportion to the density of states, which in doped crystals missed measurements by more, nearly always falling short, and sometimes had the wrong sign.", "The highest power factor is sought among the dopings of 10¹⁷ to 10²¹ per cm³ that give the coefficient the carriers' own sign, and leave the Fermi level within 0.5 eV of the gap.", "Doping only moves the Fermi level in the static crystal's bands, which is crude at 10²¹ per cm³. Phonon drag and polarons are left out, and whether the crystal can be so doped or so heated isn't calculated.", "The remaining notes are on the crystal's structure and ground state.", "The gap of a halide in r²SCAN+rVV10 is typically 25 to 35% too narrow, by our tests."], "values": {"net_doping_per_cm3": [1e+18, 1e+19, 1e+20, 1e+21], "seebeck_coefficient_microvolt_per_K": {"300 K": [728, 529, 330, 127], "600 K": [765, 566, 367, 163], "900 K": [782, 584, 385, 181]}, "seebeck_coefficient_with_scattering_by_density_of_states_microvolt_per_K": {"300 K": [741, 543, 344, 144], "600 K": [785, 587, 388, 185], "900 K": [804, 605, 406, 203]}, "conductivity_over_relaxation_time_1e18_per_ohm_m_s": {"300 K": [0.012, 0.12, 1.2, 12], "600 K": [0.011, 0.11, 1.1, 11], "900 K": [0.01, 0.1, 1.0, 9.6]}, "fermi_level_below_the_valence_band_top_eV": {"300 K": [-0.17, -0.11, -0.05, 0.03], "600 K": [-0.37, -0.25, -0.13, 0.01], "900 K": [-0.58, -0.41, -0.22, -0.02]}, "conductivity_mass_in_electron_masses": {"300 K": [2.3, 2.3, 2.3, 2.4], "600 K": [2.5, 2.5, 2.5, 2.6], "900 K": [2.8, 2.8, 2.8, 2.9]}, "seebeck_mass_in_electron_masses": {"300 K": [6.1, 6.1, 6.0, 4.8], "600 K": [4.1, 4.1, 4.0, 3.5], "900 K": [3.1, 3.1, 3.1, 2.7]}, "highest_power_factor_over_relaxation_time_1e10_W_per_m_K2_s": {"300 K": 21, "600 K": 29, "900 K": 32}, "doping_at_that_power_factor_per_cm3": {"300 K": 5e+20, "600 K": 8e+20, "900 K": 9e+20}, "seebeck_coefficient_at_that_power_factor_microvolt_per_K": {"300 K": 182, "600 K": 188, "900 K": 191}, "gap_of_these_bands_eV": 2.55}, "structure": {"cell": {"a": 9.92}, "sites": [["Rb", "8c", 0.25, 0.25, 0.25], ["Se", "4a", 0, 0, 0], ["Cl", "24e", 0.2432, 0, 0]], "relaxed_in": "r²SCAN+rVV10", "starting_structure": "a measured one from the Crystallography Open Database"}, "ground_state": {"method": "r²SCAN+rVV10", "program": "dft", "energy_above_hull_meV_per_atom": 0, "magnetic_order": "none"}, "notes_on_the_results": {"notes": ["The bands have a gap of 2.55 eV, against a gap of 2.56 eV without spin–orbit coupling.", "Within 0.3 eV of their top, the valence bands have maxima at W (one valley). Valleys with a barrier of under 15 meV between them count as one."]}, "run_times": {"this_property": ["r²SCAN single point, 2 runs (9 atoms): 5 s (4×4×4 k-mesh) and 7 s (6×6×6 k-mesh) on 4 vCPUs (AMD EPYC).", "r²SCAN single point with band energies, 2 runs (9 atoms, 4×4×4 k-mesh): 8 s (bands at 21 k-points) and 8 s (bands at 13 k-points) on 4 vCPUs (AMD EPYC).", "r²SCAN+SOC single point with band energies, 2 runs (9 atoms, 4×4×4 k-mesh): 7 s (bands at 16 k-points) and 15 s (bands at 81 k-points) on 16 vCPUs (AMD EPYC).", "r²SCAN+SOC single point with band energies (9 atoms, 4×4×4 k-mesh, bands at 8 k-points): 12 s on 4 vCPUs (AMD EPYC).", "BoltzTraP2, band interpolation and Boltzmann transport (9 atoms, 11 bands, 65 irreducible k-points): 6 s on 4 vCPUs (AMD EPYC).", "BoltzTraP2, band interpolation and search for valleys (9 atoms, 11 bands, 65 irreducible k-points): 3 s on 4 vCPUs (AMD EPYC).", "Together these used 9.1 vCPU-minutes."]}}